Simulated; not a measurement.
{"formula": "Bi2S6O21", "space_group": "P-1", "property": "Bader charges", "method": {"name": "r²SCAN, with Bader's analysis of the density", "program": "our DFT code", "known_error": "In our tests on over 100 crystals, our DFT code's and VASP's mean charges of an element differed by 0.01 e in the median, and by about 0.3 e at most, in perchlorates, where our DFT code's match a calculation with all the electrons."}, "notes": ["Sites are numbered by element in the order of the structure's list, and are given only where an element's atoms differ by 0.05 e or more.", "A Bader charge is not an oxidation state: in a salt it's usually smaller, and in an alloy it also counts how the atoms share the space.", "Our own script averages the atoms' charges, and gives any maximum of the density on a bond between two like atoms of a non-metal or metalloid to those atoms.", "The values leave out spin–orbit coupling.", "The remaining notes are on the crystal's structure and ground state.", "With spin–orbit coupling a gap in r²SCAN is usually too narrow, so it needn't be nearer the real one than the gap without."], "caution": "The crystal's structure or ground state is in some doubt; see the notes after the results.", "structure": {"cell": {"a": 6.623, "b": 10.239, "c": 11.662, "alpha": 90.78, "beta": 96.42, "gamma": 94.46}, "sites": [["Bi", "2i", 0.0821, 0.0926, 0.2639], ["Bi", "2i", 0.3326, 0.4138, 0.7196], ["S", "2i", 0.0811, 0.8112, 0.4512], ["S", "2i", 0.1413, 0.445, 0.2375], ["S", "2i", 0.172, 0.1672, 0.9296], ["S", "2i", 0.2024, 0.6686, 0.9063], ["S", "2i", 0.4268, 0.0694, 0.7732], ["S", "2i", 0.4587, 0.7022, 0.5398], ["O", "2i", 0.0028, 0.9105, 0.1305], ["O", "2i", 0.0054, 0.5088, 0.6904], ["O", "2i", 0.0236, 0.422, 0.1108], ["O", "2i", 0.0314, 0.8035, 0.569], ["O", "2i", 0.0747, 0.2476, 0.6344], ["O", "2i", 0.16, 0.9409, 0.42], ["O", "2i", 0.1761, 0.7762, 0.8259], ["O", "2i", 0.1833, 0.1665, 0.0529], ["O", "2i", 0.2061, 0.2969, 0.8826], ["O", "2i", 0.2148, 0.3203, 0.2733], ["O", "2i", 0.2257, 0.703, 0.0253], ["O", "2i", 0.2433, 0.0081, 0.7069], ["O", "2i", 0.2609, 0.7162, 0.442], ["O", "2i", 0.3059, 0.5424, 0.2217], ["O", "2i", 0.3455, 0.5789, 0.8708], ["O", "2i", 0.3702, 0.088, 0.9048], ["O", "2i", 0.3737, 0.6258, 0.6294], ["O", "2i", 0.4087, 0.0142, 0.2096], ["O", "2i", 0.4178, 0.3733, 0.5282], ["O", "2i", 0.4576, 0.1683, 0.426], ["O", "2i", 0.4846, 0.1992, 0.7338]], "relaxed_in": "r²SCAN", "starting_structure": "a calculated one from the Materials Project"}, "values": {"mean_charges_e": {"Bi": 2.31, "S": 4.01, "O": -1.37}, "charges_of_unlike_sites_e": {"S1": 4.05, "S2": 4.05, "S3": 4.0, "S4": 3.94, "S5": 4.02, "S6": 4.0, "O1": -1.38, "O2": -1.39, "O3": -1.26, "O4": -1.39, "O5": -1.4, "O6": -1.38, "O7": -1.38, "O8": -1.38, "O9": -1.39, "O10": -1.39, "O11": -1.34, "O12": -1.38, "O13": -1.29, "O14": -1.38, "O15": -1.37, "O16": -1.27, "O17": -1.38, "O18": -1.38, "O19": -1.39, "O20": -1.36, "O21": -1.38}, "mean_basin_volumes_Å3": {"Bi": 16.3, "S": 3.7, "O": 15.6}}, "ground_state": {"method": "r²SCAN", "program": "our DFT code", "energy_above_hull_meV_per_atom": 0, "magnetic_order": "none"}, "notes_on_the_results": {"notes": ["The basins leave out 2% of the cell, where the density is under 0.001 electrons per bohr³.", "The remaining notes are on the crystal's structure and ground state.", "The ground state's band edges weren't searched for again with spin–orbit coupling, so its gap with that may be too wide.", "Without spin–orbit coupling, a wide gap in r²SCAN of an oxide of Bi is typically within about 10% of the measured edge of absorption."]}, "run_times": {"this_property": ["Our DFT code, r²SCAN single point with Bader charges (58 atoms, 60 k-points): 55 s on 16 vCPUs (AMD EPYC)."]}}